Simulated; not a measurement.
{"formula": "Ge3N4", "space_group": "P6_3/m", "property": "point defect", "of": {"defect": "Sb on Ge's site"}, "method": {"name": "r²SCAN supercell at one k-point, searched from several starting structures in PBEsol, corrected for its size, and set against HSE06's band edges", "program": "VASP 6.6.1, with our DFT code for the band edges and the permittivity, and pydefect 0.10.1 for the correction", "known_error": "Twenty donors' levels were 0.15 eV from measured ones on average, but the seven deeper than 0.1 eV were 0.4 off and the worst 1.4; formation energies were 0.5 eV off for Schottky and Frenkel pairs, nearly all in halides, and a like calculation of neutral oxygen vacancies was 0.8 eV off."}, "notes": ["Charges from +1 to −1 were calculated, in a supercell of 84 atoms whose images lie 10.1 Å apart. There, at one mean-value k-point, away from Γ, VASP relaxed nine defect structures with PBEsol, and then, with r²SCAN, the best at each charge that the defect held. A relaxation stops, often at its first step in the second functional, once it is predicted to gain under 4 meV more in the first or 8 meV in the second, and that gain is counted. One that runs out of steps may have up to 50 meV left. The size correction (after Kumagai and Oba) uses a static permittivity of 9.2 to 9.4 by axis.", "The remaining notes are on the crystal's structure and ground state.", "The gap in r²SCAN is typically 20 to 30% too narrow, by our tests."], "caution": "Some of these results are doubtful; see the notes after them.", "structure": {"cell": {"a": 8.044, "c": 3.08}, "sites": [["Ge", "6h", 0.1714, 0.4063, 0.25], ["N", "2c", "1/3", "2/3", 0.25], ["N", "6h", 0.3306, 0.3028, 0.25]], "relaxed_in": "r²SCAN", "starting_structure": "a calculated one from the Materials Project"}, "values": {"host_band_gap_eV": 3.7, "stable_charges": null, "transition_levels": [{"charges": "+1/0", "above_valence_band_eV": null, "below_conduction_band_eV": null}, {"charges": "0/-1", "above_valence_band_eV": null, "below_conduction_band_eV": null}], "formation_energy_with_fermi_level_at_valence_band_top_eV": {"+1": 0.68, "0": null, "-1": 6.63}, "formation_energy_with_fermi_level_in_mid_gap_eV": null, "growth_for_these_energies": {"chemical_potentials_from_elements_at_0_K_eV": {"Sb": 0.0, "Ge": 0.0}, "in_equilibrium_with": ["elemental Ge", "elemental Sb"]}, "unpaired_electrons": {"+1": 0, "0": 1, "-1": 0}}, "ground_state": {"method": "r²SCAN", "program": "our DFT code", "energy_above_hull_meV_per_atom": 0, "magnetic_order": "none"}, "notes_on_the_results": {"notes": ["Aligned by the mean electrostatic potential, HSE06's valence-band top lies 0.63 eV below r²SCAN's, and its conduction-band bottom 0.33 eV above r²SCAN's, whose gap is 2.74 eV with the supercell's settings. Unless it is said below, a deep level stays put while those edges move, so its depth changes by that edge's shift.", "The charges' crossing (+1/−1) lies 2.98 eV above the valence-band top.", "At a charge of +1, it has 4 N at 1.94 to 1.97 Å, where Ge had 4 N at 1.84 Å. At a charge of −1, it has 4 N at 2.09 to 2.18 Å, where Ge had 4 N at 1.84 Å, and lies 0.6 Å off the site. At a charge of 0 the defect has the localised electron. 29% of its orbital is on one Sb, with 47% in all on three N nearby. The Sb's 4 bonds to N, of 1.94 to 1.97 Å, lengthen by between 0.06 and 0.11 Å. The Sb moves 0.25 Å relative to those neighbours.", "By these energies the crystal can't form from N₂ at 1000 K and 1 bar (−1.03 eV for N), so the growth that needs the least of that gas is taken, whether or not it is the best.", "The following capture's numbers are only for information, and aren't settled, since the energy of one of its two charges isn't. At a charge of 0 the defect can capture a hole from the valence-band top, which frees 2.84 eV. The atoms then move, by 3.6 amu^½ Å in mass-weighted distance, and give 1.28 eV to phonons, so the emission peaks at 1.56 eV. Of that relaxation, 0.19 eV is the correction for the cell's size, mostly for the ions' polarisation beyond it. The motion and its forces are only those within the cell. By the forces that set off that motion, the phonons' mean energy is 58 meV, and so the Huang–Rhys factor is 22. That makes the band 0.64 eV wide at half its height in the cold, and 0.71 eV at 300 K. The two states' parabolas cross 0.48 eV up, which is the classical barrier to capture without light. Any error in HSE06's gap passes into these energies.", "At a charge of 0 the electron is loosely trapped. In our tests such ones came out up to 1.1 eV deeper than in HSE06, so that charge's energy and levels aren't settled. That charge may be the lowest in mid-gap, so the energy there isn't settled.", "These numbers aren't settled, and are only for information. The charges that came out stable are +1, 0 and −1. With the Fermi level at the valence-band top, the formation energy came out at 3.52 eV at a charge of 0. A localised carrier's energy is from an orbital of the distorted cell without it, and moves with its band edge from r²SCAN to HSE06. Counted from the valence-band top, the runs put the level (+1/0) at 2.84 eV and the level (0/−1) at 3.11 eV. In mid-gap the formation energy came out at 2.53 eV.", "Only the nearest neighbours are listed, so longer bonds may be left out. HSE06 often makes so wide a gap too narrow, by a few tenths of an eV or, in the widest, by over 2 eV, so levels may lie further from one edge or both than is given, and one just inside the true gap may be missed. The edges' error also passes into the formation energies of charged states, and of those with a shallow or localised carrier."]}, "run_times": {"this_property": ["Our DFT code, r²SCAN single point (14 atoms, 72 k-points): 7 s on 4 vCPUs (AMD EPYC).", "Our DFT code, HSE06 single point (14 atoms, 72 k-points): 19 s on 16 vCPUs (AMD EPYC).", "Our DFT code, r²SCAN single point with band energies (14 atoms, 160 k-points, bands at 4 k-points): 11 s on 4 vCPUs (AMD EPYC).", "Our DFT code, r²SCAN DFPT Γ-point phonons, permittivity and Born charges with their ground state (14 atoms, 144 k-points, further k-points of its own for the field's response): 40 s on 16 vCPUs (AMD EPYC).", "pydefect, finite-size charge corrections, 12 runs: 1 to 3 s each on 4 vCPUs (AMD EPYC), summing to 27 s.", "Its runs, timed or not, include those on the perfect crystal, and any on an element, but not those behind its hull of competing phases."]}}